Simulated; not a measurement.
{"formula": "YZn2Sn2", "space_group": "Cmcm", "property": "orbital make-up of the electronic states", "method": {"name": "r²SCAN, with Löwdin's projections of the states", "program": "our DFT code", "known_error": "In our tests on 61 crystals, our DFT code and VASP agreed within 0.05 eV on a centre and 1 point on a share nine times in ten, but another choice of orbitals often changes a share by 10 to 60% of itself, and typically moves a centre by 0.1 eV, or by 0.3 for an early metal's d and 0.7 for a metal's p."}, "notes": ["Our DFT code projects the states on free atoms' orbitals, made orthogonal by Löwdin's method, and our own script averages over energy, so counts and shares are approximate.", "A shell's centre is the mean energy of the middle 80% of its filled states, over all its element's atoms, and its marks are the means around their 10% and 90% points. Its count includes its share of the bonds, so a formally empty shell has one too.", "In our tests against measurement (in arXiv:1505.05245 and arXiv:2007.11150), r²SCAN put the d states of Zn and Cd 1.6 to 3.2 eV too high.", "Energies are from the Fermi level, and states are counted down to −17 eV. A shell may have gaps between its marks, so its centre is a mean and needn't be a level. Weight in a distant band can pull a mark far out, and the centre too.", "Densities of states are of both spins, and are converged to about 5%, except beside narrow peaks and in dips. Those at the Fermi level are averaged over about 0.1 eV, so beside a steep edge they take in its tail.", "The rest of the states lies in shells that aren't named, such as most elements' outer s, or in no orbital, as between the atoms. Most metals' empty p shells aren't projected on, so their neighbours' counts and shares take in part of that weight.", "The d shell of Y is wide enough to take in part of the neighbours' states, so its weight in the filled states and at the Fermi level can be too high.", "These states are calculated without spin–orbit coupling, which would split Sn 5p.", "The remaining notes are on the crystal's structure and ground state.", "r²SCAN puts grey tin, the reference for Sn, about 0.1 eV per atom too far below white tin, the metal (against the real difference in Mehl et al., arXiv:2010.07168). So a metal's formation energy can be about 0.1 eV too high for each Sn atom, as our fit to measured intermetallics also finds, with a wide scatter. That changes its energy above the hull only where elemental Sn is a competing phase."], "values": {"filled_shells": {"Y 4d": {"electrons_per_atom": 2.5, "centre_eV": -2.45, "lower_mark_eV": -7.2, "upper_mark_eV": -0.5}, "Zn 3d": {"electrons_per_atom": 10.0, "centre_eV": -7.95, "lower_mark_eV": -8.4, "upper_mark_eV": -7.5}, "Sn 5s": {"electrons_per_atom": 1.5, "centre_eV": -7.45, "lower_mark_eV": -9.8, "upper_mark_eV": -3.3}, "Sn 5p": {"electrons_per_atom": 2.9, "centre_eV": -2.91, "lower_mark_eV": -7.1, "upper_mark_eV": -0.8}}, "states_at_the_fermi_level_per_eV_per_atom": 0.26, "mean_states_per_eV_per_atom_in_ranges_from_the_fermi_level": {"−1.5 to 0 eV": 0.4, "−0.3 to 0 eV": 0.28, "0 to 0.3 eV": 0.25, "0 to 1.5 eV": 0.37}, "shares_at_the_fermi_level_percent": {"Sn 5p": 38, "Y 4d": 31, "Sn 5s": 6, "Zn 3d": 1, "the rest": 24}, "states_at_the_fermi_level_per_eV_per_atom_of_its_element": {"Y 4d": 0.4, "Zn 3d": 0.005, "Sn 5s": 0.036, "Sn 5p": 0.25}}, "structure": {"cell": {"a": 4.332, "b": 22.576, "c": 4.347}, "sites": [["Y", "4c", 0, 0.1403, 0.25], ["Zn", "4c", 0, 0.5359, 0.25], ["Zn", "4c", 0, 0.9691, 0.25], ["Sn", "4c", 0, 0.3852, 0.25], ["Sn", "4c", 0, 0.75, 0.25]], "relaxed_in": "r²SCAN", "starting_structure": "a calculated one from the Alexandria database"}, "ground_state": {"method": "r²SCAN", "program": "our DFT code", "energy_above_hull_meV_per_atom": 54, "magnetic_order": "none"}, "notes_on_the_results": {"notes": ["Within 1.5 eV of the Fermi level the density of states, per eV and atom and averaged over about 0.1 eV, is highest (0.55) at −1.45 eV. Within 1.5 eV of the Fermi level it is lowest (0.25) at +0.10 eV."]}, "run_times": {"this_property": ["Our DFT code, r²SCAN single point with density of states (10 atoms, 8×8×8 k-mesh, 3,840-point k-mesh for the density of states): 57 s on 16 vCPUs (AMD EPYC)."]}}